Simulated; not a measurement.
{"material": "amorphous SiO₂/largely crystalline HfO₂ with an oxide layer of 75% Eu and 25% Rb", "family": "dipole layers between amorphous silica and largely crystalline hafnia", "design": {"dopant": "Rb", "codopant": "Eu", "share": 75}, "added_cations_1e14_per_cm2": {"Eu": 5.44, "Rb": 1.81}, "method": "Learned potentials made this structure. NEP89 quenched the two films, and PET-MAD relaxed them, and then, with every mass set to 25 u, melted the middle of the stack at 5000 K, held it at 3200 K for 4.5 ps, cooled it to 1400 K in 9 ps and then to 100 K, and relaxed it. r²SCAN in VASP at 420 eV (PAW, Γ point, dipole correction) then relaxed it for up to 12 steps, towards 0.12 eV/Å. Atoms tagged 0 stayed where the potentials put them, and those tagged 2 moved as one body. A threshold shift is the vacuum step of a blank, which is the same stack with a layer of HfO₂, less this stack's. The learned potential is poor for open 4f shells, so it melted Y in place of Eu, and only the DFT relaxation tells the two apart. There Eu is trivalent, with its 4f electrons held in the core, so their levels are left out of the gap. Our DFT code has no PAW file of Eu, Gd or Yb with 4f in the core, so VASP calculated these cells. The undoped ones are our DFT code's.", "check_against_measurements": "This method missed its check: for six elements, differences between mean shifts were 0.32 V off, where 0.25 was allowed and predicting no change gives 0.44. That supports a large change's direction, and not its size. The other quantities are unchecked. No measured shift was compared for Eu. No measured shift was compared for Rb.", "limits": "There is no silicon channel, gate metal or fixed charge, and the layer was put at the interface by hand. The potentials have no explicit long-range electrostatics. PET-MAD's energies favour large dipoles more than r²SCAN's do, so it probably exaggerates differences between layers. The slab's free faces can set its gap. The melt's height is fixed by an assumed volume for each oxide, which the added thickness mostly repeats.", "note": "This is one small glass. Its step scatters from glass to glass by 0.6 to 1.2 V, depending on the layer, so only the mean of many is a prediction. A state's shares are of its weight inside VASP's PAW spheres, and another division would give other shares.", "zero_of_the_shifts": "The blank only adds HfO₂ to HfO₂, which should shift nothing, yet its vacuum step lies 0.26 ± 0.05 V from that of the stack with no layer, for an unknown cause. So the zero of these shifts is unsure by about that much, and those from the blank were mostly more negative than the measured ones.", "threshold_shift_of_all_cells_V": {"mean": -0.809, "standard_error": 0.083, "cells": 127, "mean_from_the_stack_with_no_layer": -0.547}, "r2SCAN": {"vacuum_step_hafnia_less_silica_eV": 1.002, "slab_gap_eV": 4.19, "highest_filled_state_shares": {"Si": 0.0, "O": 0.9, "Hf": 0.07, "Eu": 0.03, "Rb": 0.0}, "lowest_empty_state_shares": {"Si": 0.4, "O": 0.54, "Hf": 0.01, "Eu": 0.03, "Rb": 0.02}, "threshold_shift_V": -1.399, "largest_force_left_eV_per_angstrom": 0.175, "dopants": {"Eu": {"effective_coordination_number": 5.86, "oxygen_bond_angstrom": 2.326, "share_of_its_oxygens_on_Si": 0.39, "share_of_its_oxygens_on_Hf": 0.67}, "Rb": {"effective_coordination_number": 5.72, "oxygen_bond_angstrom": 2.901, "share_of_its_oxygens_on_Si": 1.0, "share_of_its_oxygens_on_Hf": 0.0}}, "Si_O_Si_bridges": 42, "oxygens_on_one_Si": 12, "O_O_bonds": 0}, "structure_from_the_learned_potentials": {"cell_angstrom": [10.5, 10.5, 30.0], "elements": "Si O O Si Si Si Si O O Si Si O Si O O O O O O Si O O Si O O O O Si O Si O Si O O O O O O Si O O O Si O Si O Si Si O Si O Si Si O O Si O O O O O O O Si O Si O O O O O O O O O O Hf O O O O O O Hf Hf O Hf Hf Hf Hf O Hf O O Hf Hf Hf O O O O O O Hf Hf O O O O O O O Hf O O Hf O O O O O Hf O Hf O O O O O O O Hf O Hf O Hf Hf O O O Hf O Hf Hf O Eu O O O O Eu Eu Eu O Rb Rb O O Eu O Eu O", "tags": "111001111100101010001101100110101000101010111000011100101001101101110101111211211211111112111211211121221121112122111221211122121221121121112211111111111111111111", "positions_angstrom": [[6.538, 2.874, 14.387], [4.384, 4.002, 10.8], [4.798, 6.125, 16.122], [3.596, 3.694, 6.542], [5.059, 10.08, 8.362], [8.834, 4.6, 11.737], [6.27, 5.504, 16.266], [8.005, 8.874, 11.149], [1.824, 1.879, 13.783], [0.621, 8.392, 13.516], [6.963, 6.134, 8.13], [6.933, 4.547, 8.42], [9.634, 9.193, 10.695], [4.485, 0.013, 5.152], [2.216, 5.516, 17.746], [4.47, 0.942, 7.666], [10.054, 0.956, 12.836], [0.477, 1.61, 7.809], [4.698, 9.013, 7.215], [1.615, 8.083, 7.001], [3.32, 4.082, 13.092], [10.239, 5.707, 9.231], [4.222, 6.594, 6.495], [5.956, 4.738, 17.741], [7.899, 3.601, 10.777], [10.227, 4.294, 7.152], [6.672, 10.283, 8.529], [3.379, 0.784, 10.772], [8.982, 4.589, 13.309], [5.058, 1.201, 6.149], [10.378, 4.206, 11.274], [3.952, 9.093, 5.751], [9.997, 10.446, 9.703], [4.401, 7.62, 5.215], [2.312, 8.982, 5.792], [0.42, 6.954, 6.929], [7.58, 6.435, 16.123], [8.428, 6.353, 7.427], [4.299, 3.062, 9.482], [5.656, 6.439, 7.238], [10.418, 8.842, 12.05], [4.059, 3.789, 8.09], [1.203, 0.67, 12.966], [3.155, 1.924, 9.658], [7.212, 3.246, 9.345], [4.502, 2.638, 5.698], [7.608, 0.792, 7.63], [0.862, 3.185, 7.626], [8.03, 2.126, 8.501], [8.149, 7.4, 10.4], [1.397, 9.801, 13.844], [0.825, 4.88, 10.09], [9.959, 5.845, 7.668], [2.048, 3.235, 6.526], [9.519, 7.921, 9.661], [10.395, 0.1, 8.063], [6.865, 7.095, 9.44], [1.39, 3.783, 9.053], [3.802, 5.15, 5.894], [4.288, 10.093, 9.893], [1.996, 0.337, 11.494], [8.996, 0.065, 7.201], [9.959, 1.132, 15.488], [4.363, 3.241, 12.287], [0.916, 9.347, 7.802], [9.049, 0.94, 14.174], [5.815, 2.435, 9.535], [8.056, 2.288, 14.109], [6.688, 1.162, 6.314], [1.917, 5.634, 10.906], [2.917, 7.122, 7.41], [8.34, 6.11, 11.325], [7.411, 1.512, 19.841], [9.948, 5.548, 17.438], [9.66, 10.039, 19.975], [6.884, 0.287, 24.848], [7.106, 3.178, 18.811], [10.179, 8.026, 14.864], [8.813, 6.063, 23.208], [7.917, 0.293, 17.422], [8.154, 10.128, 14.27], [10.078, 4.023, 22.467], [3.482, 3.423, 15.866], [1.023, 9.572, 18.994], [9.18, 6.797, 18.898], [8.218, 3.048, 17.143], [3.58, 1.217, 19.127], [5.888, 5.717, 20.02], [0.345, 2.342, 21.282], [5.411, 5.863, 23.718], [9.173, 7.447, 20.994], [5.802, 2.221, 21.839], [4.932, 7.196, 18.876], [3.724, 9.454, 23.676], [7.658, 10.021, 19.453], [10.47, 5.944, 21.91], [7.75, 7.641, 22.502], [2.998, 8.949, 18.802], [5.925, 9.288, 16.069], [7.796, 5.412, 19.306], [6.796, 4.864, 24.692], [0.283, 5.79, 19.846], [0.516, 7.564, 22.972], [5.644, 9.906, 23.657], [4.829, 8.819, 20.129], [6.751, 8.576, 20.744], [7.557, 2.73, 22.758], [6.31, 6.215, 21.901], [9.945, 2.642, 19.349], [3.792, 7.592, 21.375], [2.135, 2.526, 22.593], [3.959, 10.422, 20.873], [2.888, 0.598, 22.42], [6.209, 7.934, 23.828], [6.687, 4.272, 15.22], [0.878, 6.861, 16.223], [3.921, 5.03, 19.949], [6.529, 0.319, 22.04], [4.769, 4.15, 22.694], [5.593, 10.172, 18.786], [3.657, 6.595, 24.22], [3.094, 4.032, 21.637], [5.285, 2.331, 18.178], [9.619, 1.561, 17.457], [8.692, 9.32, 23.119], [10.036, 0.855, 22.563], [3.742, 0.507, 17.057], [9.048, 2.45, 24.797], [6.263, 3.805, 20.517], [1.984, 5.689, 22.185], [4.604, 1.341, 23.244], [0.746, 4.119, 18.508], [0.287, 7.985, 17.937], [8.326, 0.979, 23.678], [4.074, 2.384, 20.696], [10.356, 9.298, 21.903], [8.45, 4.106, 23.893], [1.502, 3.721, 20.383], [1.654, 0.839, 20.396], [8.064, 8.345, 18.263], [2.607, 7.722, 22.976], [1.602, 9.653, 22.724], [5.742, 0.643, 16.82], [3.874, 4.237, 17.482], [1.553, 7.145, 13.216], [9.17, 4.422, 15.557], [5.77, 1.731, 15.182], [1.154, 8.302, 20.582], [0.872, 0.533, 17.652], [2.574, 2.8, 18.279], [4.234, 8.179, 16.898], [8.064, 8.732, 15.973], [2.45, 6.746, 19.686], [4.236, 1.584, 11.926], [4.042, 7.032, 11.222], [6.883, 0.704, 11.748], [5.853, 3.235, 12.961], [0.345, 3.108, 16.785], [2.077, 1.787, 15.968], [0.639, 5.253, 15.075], [1.404, 4.984, 13.057], [2.436, 7.89, 15.951]]}, "structure_after_r2SCAN": {"cell_angstrom": [10.5, 10.5, 30.0], "elements": "Si O O Si Si Si Si O O Si Si O Si O O O O O O Si O O Si O O O O Si O Si O Si O O O O O O Si O O O Si O Si O Si Si O Si O Si Si O O Si O O O O O O O Si O Si O O O O O O O O O O Hf O O O O O O Hf Hf O Hf Hf Hf Hf O Hf O O Hf Hf Hf O O O O O O Hf Hf O O O O O O O Hf O O Hf O O O O O Hf O Hf O O O O O O O Hf O Hf O Hf Hf O O O Hf O Hf Hf O Eu O O O O Eu Eu Eu O Rb Rb O O Eu O Eu O", "tags": "111001111100101010001101100110101000101010111000011100101001101101110101111211211211111112111211211121221121112122111221211122121221121121112211111111111111111111", "positions_angstrom": [[6.66, 2.814, 14.313], [4.443, 3.995, 10.79], [4.923, 6.085, 16.016], [3.596, 3.694, 6.542], [5.059, 10.08, 8.362], [8.886, 4.617, 11.695], [6.377, 5.443, 16.174], [8.079, 8.867, 11.173], [1.874, 1.944, 13.637], [0.774, 8.371, 13.475], [6.963, 6.134, 8.13], [6.933, 4.547, 8.42], [9.702, 9.183, 10.693], [4.485, 0.013, 5.152], [2.363, 5.432, 17.623], [4.47, 0.942, 7.666], [10.127, 0.944, 12.733], [0.477, 1.61, 7.809], [4.698, 9.013, 7.215], [1.615, 8.083, 7.001], [3.527, 4.126, 13.123], [10.293, 5.745, 9.22], [4.222, 6.594, 6.495], [6.084, 4.667, 17.639], [7.957, 3.612, 10.742], [10.227, 4.294, 7.152], [6.672, 10.283, 8.529], [3.415, 0.782, 10.745], [9.029, 4.606, 13.261], [5.058, 1.201, 6.149], [10.435, 4.257, 11.238], [3.952, 9.093, 5.751], [10.026, 10.454, 9.707], [4.401, 7.62, 5.215], [2.312, 8.982, 5.792], [0.42, 6.954, 6.929], [7.711, 6.341, 16.038], [8.428, 6.353, 7.427], [4.322, 3.063, 9.475], [5.656, 6.439, 7.238], [10.534, 8.788, 12.003], [4.059, 3.789, 8.09], [1.262, 0.686, 12.881], [3.175, 1.934, 9.65], [7.225, 3.248, 9.343], [4.502, 2.638, 5.698], [7.608, 0.792, 7.63], [0.862, 3.185, 7.626], [8.03, 2.126, 8.501], [8.178, 7.421, 10.374], [1.481, 9.834, 13.791], [0.893, 4.925, 10.066], [9.959, 5.845, 7.668], [2.048, 3.235, 6.526], [9.532, 7.949, 9.609], [10.395, 0.1, 8.063], [6.886, 7.116, 9.425], [1.39, 3.783, 9.053], [3.802, 5.15, 5.894], [4.313, 10.098, 9.883], [2.037, 0.307, 11.431], [8.996, 0.065, 7.201], [10.058, 1.064, 15.413], [4.479, 3.224, 12.27], [0.916, 9.347, 7.802], [9.15, 0.91, 14.092], [5.832, 2.425, 9.521], [8.185, 2.268, 14.022], [6.688, 1.162, 6.314], [2.034, 5.649, 10.839], [2.917, 7.122, 7.41], [8.376, 6.122, 11.281], [7.69, 1.421, 19.562], [10.108, 5.488, 17.387], [9.834, 9.969, 19.888], [7.056, 0.257, 24.738], [7.244, 3.132, 18.718], [10.349, 7.979, 14.812], [8.986, 6.033, 23.098], [8.087, 0.162, 17.269], [8.262, 10.094, 14.101], [10.25, 3.993, 22.356], [3.653, 3.335, 15.799], [1.192, 9.534, 18.942], [9.351, 6.716, 18.846], [8.318, 2.924, 17.045], [3.745, 1.183, 19.061], [6.042, 5.647, 19.948], [0.522, 2.325, 21.212], [5.583, 5.833, 23.607], [9.341, 7.387, 20.897], [5.951, 2.216, 21.794], [5.094, 7.133, 18.827], [3.896, 9.425, 23.566], [7.849, 9.916, 19.324], [10.638, 5.916, 21.832], [7.922, 7.611, 22.392], [3.166, 8.93, 18.773], [6.07, 9.284, 15.902], [7.932, 5.356, 19.202], [6.968, 4.835, 24.582], [0.428, 5.702, 19.775], [0.688, 7.534, 22.862], [5.816, 9.876, 23.547], [5.013, 8.774, 20.059], [6.932, 8.538, 20.658], [7.73, 2.7, 22.648], [6.502, 6.166, 21.798], [10.135, 2.6, 19.264], [4.001, 7.542, 21.302], [2.308, 2.496, 22.482], [4.147, 10.382, 20.774], [3.06, 0.568, 22.31], [6.381, 7.904, 23.718], [6.762, 4.213, 15.127], [1.06, 6.806, 16.203], [4.104, 4.932, 19.839], [6.701, 0.289, 21.93], [4.942, 4.12, 22.584], [5.807, 10.051, 18.671], [3.829, 6.565, 24.11], [3.256, 3.997, 21.543], [5.432, 2.254, 18.122], [9.733, 1.486, 17.415], [8.864, 9.291, 23.009], [10.208, 0.825, 22.453], [3.925, 0.415, 17.004], [9.22, 2.42, 24.687], [6.429, 3.723, 20.42], [2.156, 5.659, 22.075], [4.776, 1.311, 23.134], [0.899, 4.047, 18.435], [0.504, 7.893, 17.918], [8.498, 0.949, 23.568], [4.231, 2.325, 20.636], [10.529, 9.267, 21.831], [8.622, 4.076, 23.783], [1.689, 3.677, 20.288], [1.83, 0.795, 20.299], [8.269, 8.257, 18.18], [2.779, 7.692, 22.865], [1.774, 9.623, 22.614], [5.916, 0.581, 16.757], [4.015, 4.156, 17.411], [1.742, 7.15, 13.157], [9.274, 4.371, 15.515], [5.92, 1.652, 15.104], [1.313, 8.263, 20.52], [0.966, 0.442, 17.568], [2.719, 2.728, 18.192], [4.39, 8.188, 16.833], [8.233, 8.676, 15.853], [2.609, 6.695, 19.585], [4.265, 1.581, 11.905], [4.176, 6.942, 11.749], [6.89, 0.633, 11.757], [5.994, 3.148, 12.869], [0.459, 3.022, 16.731], [2.201, 1.68, 15.892], [0.783, 5.228, 15.041], [1.52, 4.904, 13.034], [2.564, 7.872, 15.833]]}, "run_times": ["melt and quench of 2 cells with the learned potential PET-MAD, 64 runs (162 atoms): 2,958 to 5,435 s each on 4 vCPUs (AMD EPYC, Intel Xeon).", "r²SCAN relaxation in VASP, 127 runs (162 atoms): 1,085 to 6,194 s each on 16 vCPUs (AMD EPYC, Intel Xeon).", "HSE06 single point in VASP, 4 runs (162 atoms): 1,265 to 1,934 s each on 16 vCPUs (AMD EPYC, Intel Xeon)."]}